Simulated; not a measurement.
{"formula": "DyTc2", "space_group": "P6_3/mmc", "property": "orbital make-up of the electronic states", "method": {"name": "r²SCAN, with Löwdin's projections of the states", "program": "our DFT code", "known_error": "In our tests on 61 crystals, our DFT code and VASP agreed within 0.05 eV on a centre and 1 point on a share nine times in ten, but another choice of orbitals often changes a share by 10 to 60% of itself, and typically moves a centre by 0.1 eV, or by 0.3 for an early metal's d and 0.7 for a metal's p."}, "notes": ["Our DFT code projects the states on free atoms' orbitals, made orthogonal by Löwdin's method, and our own script averages over energy, so counts and shares are approximate.", "A shell's centre is the mean energy of the middle 80% of its filled states, over all its element's atoms, and its marks are the means around their 10% and 90% points. Its count includes its share of the bonds, so a formally empty shell has one too.", "Energies are from the Fermi level, and states are counted down to −12 eV, or −17 for Dy 5d. A shell may have gaps between its marks, so its centre is a mean and needn't be a level. Weight in a distant band can pull a mark far out, and the centre too.", "Densities of states are of both spins, and are converged to about 5%, except beside narrow peaks and in dips. Those at the Fermi level are averaged over about 0.1 eV, so beside a steep edge they take in its tail.", "The rest of the states lies in shells that aren't named, such as most elements' outer s, or in no orbital, as between the atoms. Most metals' empty p shells aren't projected on, so their neighbours' counts and shares take in part of that weight.", "The d shell of Dy is wide enough to take in part of the neighbours' states, so its weight in the filled states and at the Fermi level can be too high.", "The remaining notes are on the crystal's structure and ground state.", "Dy is calculated as trivalent, with its 4f electrons held in the core, so their moment and levels are left out. Its PAW file is pslibrary's, regenerated with an added f projector that was set by agreement with VASP."], "structure": {"cell": {"a": 5.349, "c": 8.81}, "sites": [["Dy", "4f", "1/3", "2/3", 0.0625], ["Tc", "2a", 0, 0, 0], ["Tc", "6h", 0.8288, 0.6576, 0.25]], "relaxed_in": "r²SCAN", "starting_structure": "a calculated one from the Materials Project"}, "values": {"filled_shells": {"Dy 5d": {"electrons_per_atom": 2.2, "centre_eV": -2.12, "lower_mark_eV": -4.0, "upper_mark_eV": -0.5}, "Tc 4d": {"electrons_per_atom": 6.1, "centre_eV": -2.4, "lower_mark_eV": -4.1, "upper_mark_eV": -0.7}}, "states_at_the_fermi_level_per_eV_per_atom": 1.12, "mean_states_per_eV_per_atom_in_ranges_from_the_fermi_level": {"−1.5 to 0 eV": 1.05, "−0.3 to 0 eV": 0.76, "0 to 0.3 eV": 1.05, "0 to 1.5 eV": 0.92}, "shares_at_the_fermi_level_percent": {"Tc 4d": 77, "Dy 5d": 14, "the rest": 8}, "states_at_the_fermi_level_per_eV_per_atom_of_its_element": {"Dy 5d": 0.48, "Tc 4d": 1.3}}, "ground_state": {"method": "r²SCAN", "program": "our DFT code", "energy_above_hull_meV_per_atom": 0, "magnetic_order_without_4f_moments": "none"}, "notes_on_the_results": {"notes": ["Within 1.5 eV of the Fermi level the density of states, per eV and atom and averaged over about 0.1 eV, is highest (1.33) at −1.20 eV. Within 1.5 eV of the Fermi level it is lowest (0.40) at +1.45 eV."]}, "run_times": {"this_property": ["Our DFT code, r²SCAN single point with density of states (12 atoms, 256 k-points, 1,568-point k-mesh for the density of states): 24 s on 16 vCPUs (AMD EPYC)."]}}